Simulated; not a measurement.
{"formula": "C17H19NO2", "space_group": "Cc", "property": "electric field gradients and quadrupole couplings", "method": {"name": "r²SCAN+rVV10", "program": "dft", "known_error": "In our tests on 74 crystals, 83 quadrupole couplings of various elements lay typically 10% from the measured ones, and within 25% four times in five, though small ones can be far off."}, "notes": ["The gradients are for atoms at rest. Vzz is the tensor's principal value of largest size. A coupling is the size of eQVzz/h, for the isotope's tabulated quadrupole moment Q (Stone, IAEA, INDC(NDS)-0833, 2021). A site's number counts its element's sites in the structure's order.", "Our tests had no ²H, and no ¹⁴N in a molecule. Where water or a CH₃, NH₃ or NH₄ group turns, a measured coupling is an average, and can be far smaller.", "The remaining notes are on the crystal's structure and ground state.", "In a crystal of molecules, the gap in r²SCAN+rVV10 was typically 35 to 45% narrower than by G₀W₀ in our tests."], "caution": "Some of these results are doubtful; see the notes after them.", "values": {"sites": {"C1": {"Vzz_1e21_V_per_m2": 3.77, "asymmetry": 0.28}, "C2": {"Vzz_1e21_V_per_m2": 2.4, "asymmetry": 0.15}, "C3": {"Vzz_1e21_V_per_m2": 3.55, "asymmetry": 0.2}, "C4": {"Vzz_1e21_V_per_m2": 2.49, "asymmetry": 0.2}, "C5": {"Vzz_1e21_V_per_m2": 2.4, "asymmetry": 0.31}, "C6": {"Vzz_1e21_V_per_m2": 2.69, "asymmetry": 0.15}, "C7": {"Vzz_1e21_V_per_m2": 3.04, "asymmetry": 0.14}, "C8": {"Vzz_1e21_V_per_m2": 2.07, "asymmetry": 0.34}, "C9": {"Vzz_1e21_V_per_m2": 2.59, "asymmetry": 0.53}, "C10": {"Vzz_1e21_V_per_m2": 3.07, "asymmetry": 0.09}, "C11": {"Vzz_1e21_V_per_m2": -3.3, "asymmetry": 0.07}, "C12": {"Vzz_1e21_V_per_m2": 2.88, "asymmetry": 0.16}, "C13": {"Vzz_1e21_V_per_m2": 3.3, "asymmetry": 0.04}, "C14": {"Vzz_1e21_V_per_m2": 1.6, "asymmetry": 0.75}, "C15": {"Vzz_1e21_V_per_m2": 2.11, "asymmetry": 0.34}, "C16": {"Vzz_1e21_V_per_m2": 2.79, "asymmetry": 0.23}, "C17": {"Vzz_1e21_V_per_m2": 3.12, "asymmetry": 0.07}, "H1": {"Vzz_1e21_V_per_m2": 2.88, "asymmetry": 0.04, "isotope": "2H", "quadrupole_coupling_size_MHz": 0.199, "highest_NQR_line_MHz": 0.151}, "H2": {"Vzz_1e21_V_per_m2": 2.58, "asymmetry": 0.07, "isotope": "2H", "quadrupole_coupling_size_MHz": 0.178, "highest_NQR_line_MHz": 0.137}, "H3": {"Vzz_1e21_V_per_m2": 2.69, "asymmetry": 0.06, "isotope": "2H", "quadrupole_coupling_size_MHz": 0.186, "highest_NQR_line_MHz": 0.143}, "H4": {"Vzz_1e21_V_per_m2": 2.92, "asymmetry": 0.07, "isotope": "2H", "quadrupole_coupling_size_MHz": 0.202, "highest_NQR_line_MHz": 0.155}, "H5": {"Vzz_1e21_V_per_m2": 2.72, "asymmetry": 0.05, "isotope": "2H", "quadrupole_coupling_size_MHz": 0.188, "highest_NQR_line_MHz": 0.144}, "H6": {"Vzz_1e21_V_per_m2": 2.51, "asymmetry": 0.06, "isotope": "2H", "quadrupole_coupling_size_MHz": 0.173, "highest_NQR_line_MHz": 0.133}, "H7": {"Vzz_1e21_V_per_m2": 2.52, "asymmetry": 0.17, "isotope": "2H", "quadrupole_coupling_size_MHz": 0.174, "highest_NQR_line_MHz": 0.138}, "H8": {"Vzz_1e21_V_per_m2": 2.88, "asymmetry": 0.07, "isotope": "2H", "quadrupole_coupling_size_MHz": 0.199, "highest_NQR_line_MHz": 0.153}, "H9": {"Vzz_1e21_V_per_m2": 2.56, "asymmetry": 0.06, "isotope": "2H", "quadrupole_coupling_size_MHz": 0.177, "highest_NQR_line_MHz": 0.136}, "H10": {"Vzz_1e21_V_per_m2": 2.89, "asymmetry": 0.05, "isotope": "2H", "quadrupole_coupling_size_MHz": 0.2, "highest_NQR_line_MHz": 0.152}, "H11": {"Vzz_1e21_V_per_m2": 2.7, "asymmetry": 0.05, "isotope": "2H", "quadrupole_coupling_size_MHz": 0.187, "highest_NQR_line_MHz": 0.142}, "H12": {"Vzz_1e21_V_per_m2": 2.9, "asymmetry": 0.04, "isotope": "2H", "quadrupole_coupling_size_MHz": 0.201, "highest_NQR_line_MHz": 0.153}, "H13": {"Vzz_1e21_V_per_m2": 2.49, "asymmetry": 0.04, "isotope": "2H", "quadrupole_coupling_size_MHz": 0.172, "highest_NQR_line_MHz": 0.131}, "H14": {"Vzz_1e21_V_per_m2": 2.89, "asymmetry": 0.06, "isotope": "2H", "quadrupole_coupling_size_MHz": 0.2, "highest_NQR_line_MHz": 0.152}, "H15": {"Vzz_1e21_V_per_m2": 2.81, "asymmetry": 0.07, "isotope": "2H", "quadrupole_coupling_size_MHz": 0.194, "highest_NQR_line_MHz": 0.149}, "H16": {"Vzz_1e21_V_per_m2": 2.75, "asymmetry": 0.05, "isotope": "2H", "quadrupole_coupling_size_MHz": 0.19, "highest_NQR_line_MHz": 0.145}, "H17": {"Vzz_1e21_V_per_m2": 2.7, "asymmetry": 0.07, "isotope": "2H", "quadrupole_coupling_size_MHz": 0.186, "highest_NQR_line_MHz": 0.143}, "H18": {"Vzz_1e21_V_per_m2": 2.83, "asymmetry": 0.08, "isotope": "2H", "quadrupole_coupling_size_MHz": 0.196, "highest_NQR_line_MHz": 0.151}, "H19": {"Vzz_1e21_V_per_m2": 2.56, "asymmetry": 0.07, "isotope": "2H", "quadrupole_coupling_size_MHz": 0.177, "highest_NQR_line_MHz": 0.136}, "O1": {"Vzz_1e21_V_per_m2": -18.8, "asymmetry": 0.84, "isotope": "17O", "quadrupole_coupling_size_MHz": 11.6, "highest_NQR_line_MHz": 3.15}, "O2": {"Vzz_1e21_V_per_m2": 14.2, "asymmetry": 0.65, "isotope": "17O", "quadrupole_coupling_size_MHz": 8.76, "highest_NQR_line_MHz": 2.46}, "N": {"Vzz_1e21_V_per_m2": -9.8, "asymmetry": 0.1, "Vzz_axis": "at 71° to its shortest bond (to C)", "isotope": "14N", "quadrupole_coupling_size_MHz": 4.85, "highest_NQR_line_MHz": 3.75}}}, "structure": {"cell": {"a": 17.458, "b": 9.089, "c": 11.357, "beta": 130.11}, "sites": [["C", "4a", 0, 0.004, 0], ["C", "4a", 0.0168, 0.4106, 0.8119], ["C", "4a", 0.068, 0.1363, 0.4169], ["C", "4a", 0.1031, 0.0484, 0.1445], ["C", "4a", 0.173, 0.0953, 0.5581], ["C", "4a", 0.2317, 0.3479, 0.2638], ["C", "4a", 0.233, 0.4653, 0.3434], ["C", "4a", 0.2779, 0.0832, 0.2576], ["C", "4a", 0.2823, 0.2175, 0.3408], ["C", "4a", 0.2848, 0.4537, 0.5009], ["C", "4a", 0.3164, 0.1712, 0.0869], ["C", "4a", 0.3371, 0.2093, 0.4992], ["C", "4a", 0.3376, 0.3261, 0.5788], ["C", "4a", 0.3478, 0.1027, 0.2227], ["C", "4a", 0.3859, 0.2024, 0.0674], ["C", "4a", 0.4477, 0.0604, 0.3322], ["C", "4a", 0.4857, 0.163, 0.18], ["H", "4a", 0.0384, 0.3099, 0.663], ["H", "4a", 0.0401, 0.0572, 0.3236], ["H", "4a", 0.0671, 0.2463, 0.3772], ["H", "4a", 0.0941, 0.4448, 0.8974], ["H", "4a", 0.0989, 0.1578, 0.1795], ["H", "4a", 0.1289, 0.0296, 0.738], ["H", "4a", 0.1802, 0.1657, 1.0012], ["H", "4a", 0.1886, 0.3557, 0.1404], ["H", "4a", 0.2023, 0.1794, 0.6482], ["H", "4a", 0.1928, 0.4342, 0.7832], ["H", "4a", 0.2218, 0.0933, 0.5296], ["H", "4a", 0.2841, 0.4557, 0.062], ["H", "4a", 0.3059, -0.01, 0.3378], ["H", "4a", 0.3608, 0.2578, 0.9633], ["H", "4a", 0.3773, 0.1088, 0.5602], ["H", "4a", 0.3774, 0.3163, 0.701], ["H", "4a", 0.448, 0.5013, 0.5224], ["H", "4a", 0.4713, 0.0045, 0.4355], ["H", "4a", 0.4718, 0.4151, 0.4079], ["O", "4a", 0.0019, 0.1384, 0.4494], ["O", "4a", 0.2193, 0.2086, 0.9726], ["N", "4a", 0.1743, 0.05, 0.1161]], "relaxed_in": "r²SCAN+rVV10", "starting_structure": "a measured one from the Crystallography Open Database"}, "ground_state": {"method": "r²SCAN+rVV10", "program": "dft", "energy_above_hull_meV_per_atom": 175, "magnetic_order": "none"}, "notes_on_the_results": {"notes": ["Among the atoms of N, Vzz lies along 2 different directions.", "By Löwdin's projections, N's p orbital along the axis of Vzz holds 1.62 electrons, and the two across it 1.14 each on average. These counts move charge from anions to cations, so they compare only between sites with like neighbours, and to about 0.03 electron. In our tests such counts followed large changes of a gradient, but not always those of about 10%.", "Where the asymmetry is near 1, Vzz's sign and axis say little.", "The remaining notes are on the crystal's structure and ground state.", "Its volume ends 5% smaller than in the measured structure from which it began. The calculation leaves out thermal and zero-point expansion."]}, "run_times": {"this_property": ["r²SCAN+rVV10 single point with electric field gradients (78 atoms, 72 k-points): 51 s on 16 vCPUs (Intel Xeon).", "r²SCAN+rVV10 single point (78 atoms, 72 k-points): 64 s on 16 vCPUs (Intel Xeon).", "Together these used 31 vCPU-minutes."]}}